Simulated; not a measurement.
{"formula": "CsNpI6", "space_group": "R-3m", "property": "Mössbauer parameters", "of": {"nucleus": "237Np"}, "method": {"name": "r²SCAN", "program": "dft", "known_error": "In our tests its isomer shifts missed 6 measured ones by 6 mm/s on average, of a range of 92."}, "notes": ["The parameters are for atoms at rest. They are calculated with harder PAW data than usual. Velocities are for the γ ray of 59.54 keV. They are calculated without the U, on the structure and in the magnetic order that r²SCAN+U gave. The coupling is eQVzz, for the ground level's tabulated quadrupole moment Q of +3886 mb (Stone, IAEA, INDC(NDS)-0833, 2021).", "The isomer shift is against NpAl₂, from the density at the nucleus by a straight line that is fitted to the measured shifts of 6 sites. So few sites, of which only one is in a metal, make the known error itself unsure. The one of Np(VI) was missed by 16 mm/s when it was left out of the fit. We haven't compared this nucleus's calculated couplings with measured ones.", "Spin–orbit coupling is left out, which can move the gradients at and beside Np and I. In our tests it moved some heavy elements' by next to nothing, and Bi's in Bi₂Se₃ by over half.", "The gradients are those of the magnetic state, whose order, uneven filling of the orbitals or slight distortion can give a site a gradient or an asymmetry that the structure's symmetry forbids.", "The remaining notes are on the crystal's structure and ground state.", "The ground state's moments on neptunium are the spins alone, without the orbital moments that spin–orbit coupling brings. The real moments on neptunium, and their order, may be quite different, or they may vanish.", "r²SCAN+U can choose the wrong magnetic order, or give one to a crystal that really has none."], "caution": "The crystal's structure or ground state is in some doubt; see the notes after the results.", "structure": {"cell": {"a": 11.175, "c": 10.824}, "sites": [["Cs", "3a", 0, 0, 0], ["Np", "3b", 0, 0, 0.5], ["I", "18h", 0.1243, 0.8757, 0.6632]], "relaxed_in": "r²SCAN+U (U = 1 eV on Np)", "starting_structure": "a calculated one from the Alexandria database"}, "values": {"sites": {"Np": {"isomer_shift_mm_per_s": 0, "quadrupole_coupling_mm_per_s": null}}}, "ground_state": {"method": "r²SCAN+U", "program": "dft", "energy_above_hull_meV_per_atom": 113, "magnetic_order": "antiferromagnetic", "kind_of_order_is_decided_in_this_method": false}, "notes_on_the_results": {"notes": ["At Np the calculation gives a quadrupole coupling eQVzz of −9.90 mm/s, from Vzz = −5.06 at 42° to its shortest bond (to I) and η = 0.11, with Vzz in 10²¹ V/m².", "No quadrupole coupling is given as a value, since the f shell may be partly filled, and this calculation can't be relied on for which of its orbitals are filled.", "No hyperfine field is given, since at Np it usually comes mostly from the 5f electrons' orbital moment, which needs spin–orbit coupling.", "The remaining notes are on the crystal's structure and ground state.", "The magnetic order is undecided, since the lowest states are too close to rank with confidence.", "In its magnetic order, a distortion strains the crystal by up to 1.5% and shifts atoms by up to 0.07 Å, which is averaged out in the structure that is given.", "The electrons with a U may settle in several states, and this is the lowest that a search found in this cell.", "The crystal comes out as a metal with its U, which suits insulators: a U favours moments, and an order of charges or orbitals that would open a gap can be missed.", "Spin–orbit coupling takes the ground state's density of states at the Fermi level from 0.43 to 0.59 per eV per atom. So large a change may come from a sharp peak, and is then unreliable."]}, "run_times": {"this_property": ["r²SCAN single point, 2 runs (16 atoms, spin-polarised): 88 s (18 k-points) and 4.0 min (140 k-points) on 16 vCPUs (Intel Xeon).", "r²SCAN single point with electric field gradients, 2 runs (16 atoms, spin-polarised, 800 eV cutoff): 6.8 min (140 k-points) and 36 min (280 k-points) on 32 vCPUs.", "Together these used 24 vCPU-hours."]}}